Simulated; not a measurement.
{"material": "amorphous Si₈₀Al₂₀ oxide", "family": "silicate glasses and oxynitrides", "design": {"base": "Si", "second": "Al", "second_percent": 20, "third": null, "third_percent": 0, "fourth": null, "fourth_percent": 0, "nitrogen": 0}, "nominal_atomic_percent": {"Al": 6.9, "O": 65.52, "Si": 27.59}, "method": "One cell of this glass, which learned potentials quenched from the melt and DFT then relaxed. One cell's values scatter about the glass's. Springs kept the hot anions from pairing. So fast a quench leaves more disorder than a real glass has, and the composition may really crystallise or unmix. VASP then calculated the cells in r²SCAN+rVV10 at one k-point, without spin. A cell counts as relaxed if no force is over 0.15 eV/Å. A learned potential proposes how the ions follow a strain or a field, and directions in which it slides are pinned. That can leave one cell's modulus a fifth too high. The moduli are Voigt's averages, an upper bound. Neighbours are counted within 1.32 times the cation's usual distance to its three nearest anions, and their means are over the cations. The mean bond length averages each kind of bond's median. The formation energy is from the elements' crystals and molecules, whose runs had their own cutoff and k-meshes, with no correction. The electrons' responses are plain r²SCAN's. The spectrum is of independent electrons on a finer mesh, with the empty bands raised by HSE06's shift. Tauc's line is fitted where α is 30,000 to 200,000 per cm, and no gap is given where it ends well below the cells' lowest transitions. The index is at 633 nm, from ε∞ in a finite field, with that spectrum's dispersion.", "check_against_measurements": {"summary": "Against measurements on dense films and bulk glasses of oxides and oxynitrides, this method's mean error, and its root-mean-square error in a change, were: density 1% low and 5% (45 cases); Young's modulus 18% low and 21% (29 cases); index 1% high and 3% (34 cases); dielectric constant κ 3% low and 37% (76 cases); Tauc gap 13% low and 23% (31 cases, and 1 with no value). Over amorphous materials of all sorts, they were 1% high and 2% for 50 bond lengths, and 1% high and 13% for 53 coordination numbers. No formation energy or thermal conductivity was compared.", "properties": {"density": {"bar": "met", "least_change_taken_as_resolved": "12%"}, "Young's modulus": {"bar": "missed, with an error in a change of 21% (23% among films), against a bar of 11% and 64% for predicting no change", "least_change_taken_as_resolved": "26%"}, "refractive index": {"bar": "missed, with an error in a change of 4.1% among films, against a bar of 3.5% and 19% for predicting no change", "least_change_taken_as_resolved": "7%"}, "dielectric constant κ": {"bar": "missed, with an error in a change of 37% (45% among films), against a bar of 15% and 90% for predicting no change", "least_change_taken_as_resolved": "45%"}, "Tauc gap": {"bar": "missed, with an error in a change of 23%, against a bar of 9% and 39% for predicting no change", "least_change_taken_as_resolved": "26%"}, "mean bond length": {"bar": "missed, with an error in a change of 2.7% among films, against a bar of 2% and 22% for predicting no change", "least_change_taken_as_resolved": "4%"}, "mean coordination number": {"bar": "missed, with an error in a change of 13% (15% among films), against a bar of 10% and 69% for predicting no change", "least_change_taken_as_resolved": "17%"}}}, "atoms_in_the_cell": {"Al": 6, "O": 65, "Si": 28}, "density_g_per_cm3": 2.371, "youngs_modulus_gpa": 78.581, "mean_coordination": 4.088, "mean_bond_length_angstrom": 1.652, "formation_energy_ev_per_atom": -3.02, "bulk_modulus_gpa": 47.524, "shear_modulus_gpa": 32.089, "failures": [], "structure_from_the_learned_potential": {"cubic_cell_side_angstrom": 11.181, "positions_angstrom": {"Al": [[1.288, 3.803, 8.933], [0.958, 9.57, 9.408], [0.451, 1.131, 8.75], [1.105, 5.206, 11.094], [7.688, 1.325, 6.461], [7.604, 9.737, 6.816]], "O": [[1.273, 6.799, 0.512], [0.193, 3.918, 0.548], [9.287, 6.606, 4.181], [2.333, 3.451, 3.681], [10.818, 2.709, 8.952], [8.887, 7.558, 1.714], [6.532, 9.102, 5.646], [2.715, 0.502, 11.166], [4.056, 2.673, 10.722], [3.37, 7.992, 1.627], [11.003, 10.778, 4.837], [4.41, 10.322, 7.189], [9.796, 6.599, 7.677], [1.722, 9.31, 11.114], [5.55, 4.14, 0.801], [4.253, 4.609, 6.153], [2.587, 8.661, 6.545], [4.684, 5.405, 10.19], [11.142, 2.657, 2.849], [9.176, 9.209, 3.779], [8.93, 4.521, 8.949], [0.279, 7.727, 5.837], [8.892, 0.225, 0.377], [2.136, 8.269, 3.978], [5.74, 10.005, 9.546], [9.441, 9.002, 6.407], [7.04, 3.391, 2.886], [5.044, 6.988, 5.136], [11.181, 0.553, 7.218], [1.963, 1.985, 9.155], [0.738, 2.113, 5.245], [3.487, 6.293, 7.983], [1.891, 4.209, 7.373], [2.124, 10.437, 8.482], [2.606, 10.298, 2.309], [3.325, 7.657, 10.154], [8.319, 2.153, 9.937], [9.794, 4.874, 2.379], [2.402, 4.451, 10.195], [7.435, 8.385, 10.859], [4.655, 9.11, 3.681], [0.093, 8.521, 8.409], [6.719, 1.73, 0.915], [4.558, 2.565, 2.539], [2.215, 0.015, 5.927], [6.918, 2.225, 5.248], [8.466, 11.039, 5.726], [6.713, 0.173, 7.489], [9.166, 2.647, 1.168], [7.761, 8.911, 8.321], [2.329, 6.193, 5.653], [5.681, 7.454, 9.013], [0.314, 11.079, 1.186], [9.405, 6.703, 10.379], [0.119, 4.679, 4.519], [4.383, 5.046, 3.532], [6.96, 7.772, 3.454], [8.871, 3.958, 4.686], [0.219, 5.306, 9.439], [11.081, 11.012, 9.874], [10.037, 9.109, 0.002], [4.435, 0.97, 8.981], [6.555, 4.873, 5.017], [8.708, 2.306, 7.41], [3.095, 4.496, 1.334]], "Si": [[10.514, 7.936, 7.13], [9.607, 10.038, 5.087], [9.88, 5.814, 9.108], [0.803, 3.245, 4.103], [1.88, 10.701, 0.937], [4.051, 4.246, 11.143], [7.312, 3.559, 4.467], [10.379, 3.523, 1.704], [8.912, 7.915, 0.146], [3.585, 3.873, 2.769], [2.822, 10.168, 7.033], [3.226, 8.912, 2.967], [9.16, 2.934, 8.786], [5.812, 8.267, 4.509], [5.331, 10.994, 8.333], [5.042, 5.379, 4.963], [6.665, 8.657, 9.451], [1.858, 7.704, 5.475], [8.564, 7.763, 3.283], [2.469, 7.81, 0.312], [3.301, 1.499, 10.0], [10.291, 10.692, 0.146], [8.212, 1.717, 0.306], [4.308, 6.663, 9.303], [0.703, 0.61, 5.788], [9.801, 5.074, 3.988], [5.97, 2.939, 1.765], [2.949, 5.274, 6.845]]}}, "structure_relaxed_by_dft": {"cubic_cell_side_angstrom": 11.166, "positions_angstrom": {"Al": [[1.286, 3.789, 8.92], [0.955, 9.556, 9.402], [0.454, 1.121, 8.737], [1.11, 5.194, 11.078], [7.672, 1.319, 6.443], [7.611, 9.73, 6.813]], "O": [[1.273, 6.789, 0.506], [0.204, 3.9, 0.543], [9.271, 6.595, 4.188], [2.326, 3.456, 3.674], [10.803, 2.696, 8.936], [8.885, 7.537, 1.718], [6.535, 9.098, 5.647], [2.706, 0.502, 11.159], [4.048, 2.673, 10.719], [3.372, 7.993, 1.619], [11.001, 10.755, 4.822], [4.415, 10.294, 7.195], [9.782, 6.583, 7.661], [1.711, 9.304, 11.107], [5.542, 4.15, 0.796], [4.25, 4.598, 6.14], [2.587, 8.641, 6.536], [4.675, 5.416, 10.175], [11.123, 2.648, 2.851], [9.159, 9.196, 3.769], [8.915, 4.51, 8.938], [0.274, 7.728, 5.825], [8.871, 0.22, 0.383], [2.129, 8.252, 3.964], [5.747, 9.997, 9.55], [9.425, 8.998, 6.398], [7.027, 3.39, 2.88], [5.039, 6.986, 5.15], [0.0, 0.532, 7.211], [1.959, 1.982, 9.148], [0.744, 2.103, 5.243], [3.473, 6.281, 7.965], [1.888, 4.185, 7.355], [2.123, 10.423, 8.48], [2.602, 10.295, 2.32], [3.309, 7.664, 10.123], [8.309, 2.139, 9.917], [9.795, 4.87, 2.378], [2.408, 4.448, 10.172], [7.419, 8.357, 10.854], [4.65, 9.102, 3.687], [0.086, 8.512, 8.403], [6.7, 1.73, 0.909], [4.543, 2.576, 2.528], [2.224, 0.011, 5.923], [6.891, 2.224, 5.24], [8.463, 11.035, 5.711], [6.713, 0.176, 7.484], [9.147, 2.65, 1.16], [7.767, 8.907, 8.318], [2.319, 6.176, 5.635], [5.669, 7.457, 8.978], [0.302, 11.064, 1.197], [9.403, 6.688, 10.368], [0.121, 4.671, 4.531], [4.378, 5.057, 3.527], [6.945, 7.754, 3.455], [8.865, 3.939, 4.673], [0.225, 5.289, 9.422], [11.071, 11.001, 9.869], [10.019, 9.092, 11.162], [4.432, 0.965, 8.978], [6.556, 4.875, 5.009], [8.694, 2.305, 7.385], [3.084, 4.514, 1.328]], "Si": [[10.493, 7.928, 7.12], [9.596, 10.028, 5.07], [9.869, 5.802, 9.095], [0.801, 3.238, 4.107], [1.871, 10.692, 0.948], [4.037, 4.252, 11.119], [7.303, 3.554, 4.46], [10.368, 3.513, 1.7], [8.9, 7.893, 0.152], [3.574, 3.887, 2.764], [2.826, 10.146, 7.03], [3.226, 8.906, 2.965], [9.147, 2.923, 8.766], [5.808, 8.264, 4.515], [5.335, 10.979, 8.331], [5.041, 5.381, 4.961], [6.664, 8.643, 9.442], [1.853, 7.691, 5.463], [8.549, 7.747, 3.281], [2.465, 7.806, 0.307], [3.298, 1.497, 9.994], [10.271, 10.674, 0.148], [8.196, 1.712, 0.302], [4.298, 6.667, 9.277], [0.711, 0.599, 5.782], [9.793, 5.068, 3.988], [5.959, 2.942, 1.755], [2.938, 5.258, 6.827]]}}, "run_times": ["melt and quench on the learned potential PET-MAD-S 1.6 (with VASP's single points, to correct its pressure), 5 runs (96 to 104 atoms): 5,149 to 7,166 s each on 4 vCPUs (AMD EPYC).", "r²SCAN+rVV10 relaxation in VASP, 6 runs (96 to 104 atoms): 225 to 411 s each on 16 vCPUs (AMD EPYC, Intel Xeon).", "r²SCAN response to a field in VASP, 4 runs (96 to 104 atoms): 1,083 to 2,216 s each on 16 vCPUs (AMD EPYC).", "r²SCAN response to a field in VASP (again, by damped steps, as the Born charges had missed their sum rule), 2 runs (96 to 104 atoms): 1,310 to 2,648 s each on 16 vCPUs (AMD EPYC).", "r²SCAN+rVV10 force constants in VASP, 4 runs (96 to 104 atoms): 459 to 755 s each on 16 vCPUs (AMD EPYC).", "r²SCAN+rVV10 elastic constants in VASP, 6 runs (96 to 104 atoms): 609 to 1,223 s each on 16 vCPUs (AMD EPYC, Intel Xeon).", "HSE06 levels in VASP, 4 runs (96 to 104 atoms): 126 to 217 s each on 16 vCPUs (AMD EPYC).", "r²SCAN optical spectrum in VASP, 4 runs (96 to 104 atoms): 370 to 792 s each on 16 vCPUs (AMD EPYC, Intel Xeon).", "melt and quench on the learned potential PET-MAD-S 1.6 (104 atoms): 3,720 s on 4 vCPUs (Intel Xeon)."]}